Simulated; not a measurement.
{"formula": "ThNI", "space_group": "P4/nmm", "property": "point defect", "of": {"defect": "Mn on Th's site"}, "method": {"name": "r²SCAN+rVV10 supercell at one k-point, searched from several starting structures in PBEsol, corrected for its size, and set against HSE06's band edges", "program": "VASP 6.6.1, with our DFT code for the band edges and the permittivity, and pydefect 0.10.1 for the correction", "known_error": "Twenty-nine levels of Ti to Cu, nearly all in tetrahedral semiconductors, were 0.2 eV from measured ones on average, but both in gaps of over 3.5 eV were 0.8 too high; formation energies were 0.5 eV off for Schottky and Frenkel pairs, nearly all in halides, and a like calculation of neutral oxygen vacancies was 0.8 eV off."}, "notes": ["Charges from +3 to −3 were calculated, in a supercell of 48 atoms whose images lie 11.6 Å apart. There, at one k-point, VASP relaxed 32 defect structures with PBEsol, and then, with r²SCAN+rVV10, the best at each charge that the defect held. A relaxation stops, often at its first step in the second functional, once it is predicted to gain under 4 meV more in the first or 8 meV in the second, and that gain is counted. One that runs out of steps may have up to 50 meV left. The size correction (after Kumagai and Oba) uses a static permittivity of 7 to 22 by axis.", "Where Mn has a partly filled d or f shell, its levels are less sure, since r²SCAN misplaces such a shell. Much of the conduction-band bottom lies on Th, whose 5f levels r²SCAN+rVV10 misplaces, so the defect's levels are less sure than usual.", "The remaining notes are on the crystal's structure and ground state.", "The gap in r²SCAN+rVV10 is typically 20 to 30% too narrow, by our tests.", "With spin–orbit coupling a gap in r²SCAN+rVV10 is usually too narrow, so it needn't be nearer the real one than the gap without."], "caution": "Some of these results are doubtful; see the notes after them.", "values": {"host_band_gap_eV": 3.71, "stable_charges": [1, 0, -1, -2], "further_charges_may_be_stable": true, "transition_levels": [{"charges": "+1/0", "above_valence_band_eV": 0.39, "below_conduction_band_eV": 3.32}, {"charges": "0/-1", "above_valence_band_eV": 0.56, "below_conduction_band_eV": 3.15}, {"charges": "-1/-2", "above_valence_band_eV": 2.79, "below_conduction_band_eV": 0.93}], "formation_energy_with_fermi_level_at_valence_band_top_eV": {"+1": 2.16, "0": 2.55, "-1": 3.11, "-2": 5.9}, "formation_energy_with_fermi_level_in_mid_gap_eV": 1.26, "growth_for_these_energies": {"favours_the_defect": "most", "chemical_potentials_from_elements_at_0_K_eV": {"Mn": -0.38, "Th": -4.09}, "in_equilibrium_with": ["I₂ gas at 1000 K and 1 bar", "N₂ gas at 1000 K and 1 bar", "solid Mn₃N₂ from the Materials Project"]}, "unpaired_electrons": {"+1": 2, "0": 3, "-1": 4, "-2": 5}, "capture_of_a_carrier": {"charge_before": -2, "captures": "hole", "zero_phonon_line_eV": 2.79, "relaxation_energy_eV": 0.83, "mean_phonon_energy_meV": 57, "huang_rhys_factor": 14.4, "classical_barrier_to_nonradiative_capture_eV": 1.17, "emission_peak_if_radiative_eV": 1.96, "emission_width_at_300_K_eV": 0.57}}, "structure": {"origin_choice": 2, "cell": {"a": 4.108, "c": 9.267}, "sites": [["Th", "2c", 0.25, 0.25, 0.1227], ["N", "2a", 0.75, 0.25, 0], ["I", "2c", 0.25, 0.25, 0.6643]], "relaxed_in": "r²SCAN+rVV10", "starting_structure": "a calculated one from the Materials Project"}, "ground_state": {"method": "r²SCAN+rVV10", "program": "our DFT code", "energy_above_hull_meV_per_atom": 0, "magnetic_order": "none"}, "notes_on_the_results": {"notes": ["Aligned by the mean electrostatic potential, HSE06's valence-band top lies 0.37 eV below r²SCAN+rVV10's, and its conduction-band bottom 0.30 eV above r²SCAN+rVV10's, whose gap is 3.04 eV with the supercell's settings. These values leave out spin–orbit coupling, which narrows the ground state's gap by 0.24 eV. Unless it is said below, a deep level stays put while those edges move, so its depth changes by that edge's shift.", "It isn't clear whether one of its orbitals shifts with a band edge from r²SCAN to HSE06, which leaves its level (+2/+1) unsettled.", "At a charge of +2, with one unpaired electron and 63% of the atoms' spin on one Mn, it has 4 N at 1.90 Å, where Th had 4 N at 2.35 Å, and lies 1.3 Å off the site. At a charge of +1, with two unpaired electrons and 75% of the atoms' spin on one Mn, it has 4 N at 1.86 to 1.99 Å, where Th had 4 N at 2.35 Å, and lies 1.1 Å off the site. At a charge of 0, with three unpaired electrons and 86% of the atoms' spin on one Mn, it has 4 N at 1.97 Å, where Th had 4 N at 2.35 Å, and lies 1.0 Å off the site. At a charge of −1, with four unpaired electrons and 95% of the atoms' spin on one Mn, it has 4 N at 2.01 Å, where Th had 4 N at 2.35 Å, and lies 1.0 Å off the site. At a charge of −2, with five unpaired electrons and 93% of the atoms' spin on one Mn, it has 4 N at 2.16 Å, where Th had 4 N at 2.35 Å, and lies 0.7 Å off the site.", "At a charge of −2 the defect can capture a hole from the valence-band top, which frees 2.79 eV. The atoms then move, by 2.6 amu^½ Å in mass-weighted distance, and give 0.83 eV to phonons, so the emission peaks at 1.96 eV. Of that relaxation, 0.15 eV is the correction for the cell's size, mostly for the ions' polarisation beyond it. The motion and its forces are only those within the cell. By the forces that set off that motion, the phonons' mean energy is 57 meV, and so the Huang–Rhys factor is 14. That makes the band 0.51 eV wide at half its height in the cold, and 0.57 eV at 300 K. The two states' parabolas cross 1.2 eV up, which is the classical barrier to capture without light. Any error in HSE06's gap passes into these energies. Stiff modes rule the phonons' mean energy, so the Huang–Rhys factor is a lower bound. This isn't the light of a transition within Mn's own d or f shells, which wasn't calculated. In our tests in GaN, this method's emission peaks were 0.15 to 0.9 eV too low.", "The energy at a charge of +2 turns on whether one of its orbitals shifts with a band edge from r²SCAN to HSE06, so neither that nor its levels are settled. Whether a charge more positive than +1 is stable isn't known, since that turns on an energy that this method can't give.", "These numbers aren't settled, and are only for information. With the Fermi level at the valence-band top, the formation energy came out at 2.20 eV at a charge of +3 and 1.93 eV at +2. Counted from the valence-band top, the runs put the level (+2/+1) at 0.23 eV.", "With the Fermi level at the valence-band top, the formation energy is 10.75 eV at a charge of −3. By these runs that charge is never stable, and in a larger cell the defect may not keep it.", "I₂ and N₂ are taken as no richer than at 1000 K and 1 bar, and all else is at 0 K. Elemental Mn is taken as antiferromagnetic, body-centred cubic δ-Mn. That came out below α-Mn, the real form at room temperature, in the collinear magnetic orders that we calculated. With the Fermi level less than 0.76 eV below the conduction-band bottom its energy is below zero, so it would form until it had pushed the Fermi level back.", "The charge 0 is stable by only 0.08 eV, which is within this method's error, so it may not be stable at all. Places off the site weren't searched at a charge of +3, and so small an ion may lie lower at one. Only the nearest neighbours are listed, so longer bonds may be left out. HSE06 often makes so wide a gap too narrow, by a few tenths of an eV or, in the widest, by over 2 eV, so levels may lie further from one edge or both than is given, and one just inside the true gap may be missed. The edges' error also passes into the formation energies of charged states, and of those with a shallow or localised carrier."]}, "run_times": {"this_property": ["Our DFT code, r²SCAN single point, 2 runs (6 atoms): 3 s (64 k-points) and 8 s (256 k-points) on 4 vCPUs (Intel Xeon).", "Our DFT code, r²SCAN single point with band energies, 3 runs (6 atoms): from 4 s (64 k-points, bands at 10 k-points) to 9 s (64 k-points, bands at 55 k-points) on 4 vCPUs (Intel Xeon), summing to 18 s.", "Our DFT code, HSE06 single point with band energies (6 atoms, 36 k-points, bands at 2 k-points): 18 s on 16 vCPUs (Intel Xeon).", "Our DFT code, r²SCAN DFPT Γ-point phonons, permittivity and Born charges with their ground state (6 atoms, 64 k-points, 64-point k-mesh for the field's response in a reduced basis): 2.0 min on 4 vCPUs (Intel Xeon).", "pydefect, finite-size charge corrections, 37 runs: 2 to 3 s each on 4 vCPUs (AMD EPYC), summing to 82 s.", "Its runs, timed or not, include those on the perfect crystal, and any on an element, but not those behind its hull of competing phases."]}}